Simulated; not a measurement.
{"formula": "Ba3AsOCl", "space_group": "P2_1/m", "property": "relaxed structure and formation energy", "method": {"name": "r²SCAN+rVV10", "program": "dft"}, "notes": ["The hull is built from a list of measured and predicted phases of these elements, in the same method. Most of those were relaxed by a learned potential and then loosely by DFT, which in a few left the potential's cell as it was.", "A label such as Ba1 counts that element's sites, in the structure's order.", "The formation energy is relative to bcc Ba, grey As, O₂ molecules and Cl₂ molecules.", "Our list of phases has no other structure of this formula, so none was compared.", "The gap in r²SCAN+rVV10 is typically 20 to 30% too narrow, by our tests."], "structure": {"cell": {"a": 7.989, "b": 4.587, "c": 10.469, "beta": 98.47}, "sites": [["Ba", "2e", -0.017, 0.25, 0.3279], ["Ba", "2e", 0.3098, 0.25, 0.9432], ["Ba", "2e", 0.4786, 0.25, 0.3251], ["As", "2e", 0.2518, 0.25, 0.585], ["O", "2e", 0.5713, 0.25, 0.1105], ["Cl", "2e", 0.8498, 0.25, 0.8471]], "relaxed_in": "r²SCAN+rVV10", "before_relaxation": {"source": "a calculated one from the Alexandria database", "space_group": "P2_1/m", "cell": {"a": 8.447, "b": 4.604, "c": 10.723, "beta": 94.7}, "sites": [["Ba", "2e", 0.0012, 0.25, 0.3329], ["Ba", "2e", 0.3181, 0.25, 0.9514], ["Ba", "2e", 0.5046, 0.25, 0.3342], ["As", "2e", 0.2425, 0.25, 0.5836], ["O", "2e", 0.5588, 0.25, 0.1101], ["Cl", "2e", 0.8578, 0.25, 0.8486]]}}, "values": {"formation_energy_eV_per_atom": -2.24, "energy_above_hull_meV_per_atom": 62, "cohesive_energy_eV_per_atom": 4.56, "band_gap_eV": 1.7, "gap_is_direct": true, "least_direct_gap_eV": 1.7, "density_g_per_cm3": 4.71, "volume_Å3_per_atom": 31.62, "magnetic_order": "none", "dimensions_of_bonding": 3, "is_polar": false, "nearest_neighbours_Å": {"Ba–O": 2.47, "Ba–As": 3.18, "Ba–Cl": 3.33}, "neighbours": {"Ba1": "3 As (2 at 3.18 and 1 at 3.19 Å) and 2 Cl at 3.33 Å [BaAs₃Cl₂ square pyramid]", "Ba2": "3 O (1 at 2.52 and 2 at 2.58 Å), 3 Cl (2 at 3.54 and 1 at 3.66 Å) and 1 As at 3.71 Å", "Ba3": "1 O at 2.47 Å, 3 As (2 at 3.19 and 1 at 3.48 Å) and 2 Cl at 3.74 Å [BaOAs₃Cl₂ octahedron, uneven bonds, angles 76 to 100°]", "As": "7 Ba at 3.18 to 3.71 Å", "O": "4 Ba (1 at 2.47, 1 at 2.52 and 2 at 2.58 Å)", "Cl": "7 Ba at 3.33 to 3.74 Å"}, "shortest_distances_of_other_pairs_Å": {"Ba–Ba": 3.85}, "lowest_mixture_of_other_formulas": [{"formula": "Ba8As5Cl", "space_group": "I-4", "share_of_atoms": 0.467, "formation_energy_eV_per_atom": -1.583, "structure_is_from": "Alexandria"}, {"formula": "Ba2OCl2", "space_group": "Ibam", "share_of_atoms": 0.333, "formation_energy_eV_per_atom": -2.994, "structure_is_by_analogy": true}, {"formula": "BaO", "space_group": "Fm-3m", "share_of_atoms": 0.2, "formation_energy_eV_per_atom": -2.831, "structure_is_from": "the Materials Project"}], "energy_above_that_mixture_meV_per_atom": 62}, "notes_on_the_results": {"notes": ["DFT reaches this structure both by itself and after a learned potential has taken the relaxation's first steps. No distortion of lower symmetry was looked for, except any that an order of spins or orbitals brings, so the crystal may be unstable against one.", "Through its 3 As and 2 Cl, Ba1 shares a face with 1 Ba, edges with 8 Ba, and corners with 11 Ba (Ba–As/Cl–Ba 118 to 175°). Through its 1 As, 3 O and 3 Cl, Ba2 shares a face with 1 Ba, edges with 11 Ba, and corners with 8 Ba. Through its 3 As, 1 O and 2 Cl, Ba3 shares faces with 2 Ba, edges with 7 Ba, and corners with 13 Ba (Ba–As/Cl–Ba 114 to 147°).", "No moments survive from a start with parallel spins.", "The band gap is direct, at Γ. The valence bands are as high at the zone-boundary point k = (0, 0, 0.5), to within 0.01 eV. Here k is in the reciprocal axes of the conventional cell."], "on_the_method": {"known_error": "On compounds with a large volume per atom in our tests, it missed measured formation enthalpies by 0.06 eV per atom and volumes by 1.7% on average. Its competing phases and elements may have used any of our builds. Put on one zero, their energies agreed within 0.13 meV per atom in nine of ten, but about one magnetic run in fifty ended in another state."}}, "run_times": {"relaxation_and_ground_state": ["The learned potential PET-MAD, first guess at the structure, which DFT may not use (12 atoms): 13 s on 4 vCPUs (AMD EPYC).", "r²SCAN+rVV10 single point, 2 runs (12 atoms, 24 k-points, spin-polarised): 27 s each on 4 vCPUs (Intel Xeon).", "r²SCAN+rVV10 single point (12 atoms, 96 k-points): 12 s on 16 vCPUs (Intel Xeon).", "r²SCAN+rVV10 relaxation, 3 runs (12 atoms): from 6 s (18 k-points, 2 steps) to 13 s (24 k-points, 9 steps) on 16 vCPUs (Intel Xeon), summing to 29 s.", "r²SCAN+rVV10 single point with band energies (12 atoms, 24 k-points, bands at 69 k-points): 17 s on 16 vCPUs (Intel Xeon).", "r²SCAN+rVV10 single point with band energies (12 atoms, 24 k-points, bands at 20 k-points): 14 s on 4 vCPUs (Intel Xeon).", "Together these used 21 vCPU-minutes."]}}